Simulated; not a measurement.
{"formula": "Tl3PbBr5", "space_group": "P4_1", "property": "Bader charges", "method": {"name": "r²SCAN+rVV10, with Bader's analysis of the density", "program": "our DFT code", "known_error": "In our tests on over 100 crystals, our DFT code's and VASP's mean charges of an element differed by 0.01 e in the median, and by about 0.3 e at most, in perchlorates, where our DFT code's match a calculation with all the electrons."}, "notes": ["A Bader charge is not an oxidation state: in a salt it's usually smaller, and in an alloy it also counts how the atoms share the space.", "Our own script averages the atoms' charges, and gives any maximum of the density on a bond between two like atoms of a non-metal or metalloid to those atoms.", "The values leave out spin–orbit coupling.", "The remaining notes are on the crystal's structure and ground state.", "A real form can lie above another if it is made at high pressure or temperature. DFT can also misrank two forms, as r²SCAN puts rutile above anatase, and hcp Co above bcc.", "Without spin–orbit coupling, the gap in r²SCAN+rVV10 of a halide of Tl or Pb is typically about 10% too narrow.", "With spin–orbit coupling a gap in r²SCAN+rVV10 is usually too narrow, so it needn't be nearer the real one than the gap without."], "caution": "The crystal's structure or ground state is in some doubt; see the notes after the results.", "values": {"mean_charges_e": {"Tl": 0.68, "Pb": 1.2, "Br": -0.65}, "mean_basin_volumes_Å3": {"Tl": 30.2, "Pb": 24.8, "Br": 34.8}}, "structure": {"cell": {"a": 8.702, "c": 15.297}, "sites": [["Tl", "4a", -0.0037, 0.1846, 0], ["Tl", "4a", 0.1216, 0.3127, 0.5833], ["Tl", "4a", 0.1805, 0.3611, 0.2652], ["Pb", "4a", 0.3025, 0.4941, 0.8457], ["Br", "4a", 0.011, 0.3336, 0.7996], ["Br", "4a", 0.0238, 0.8225, 0.9032], ["Br", "4a", 0.1738, 0.6519, 0.6725], ["Br", "4a", 0.1917, 0.4906, 0.0521], ["Br", "4a", 0.3607, 0.5139, 0.4547]], "relaxed_in": "r²SCAN+rVV10", "starting_structure": "a calculated one from the Materials Project"}, "ground_state": {"method": "r²SCAN+rVV10", "program": "our DFT code", "energy_above_hull_meV_per_atom": 7, "magnetic_order": "none"}, "notes_on_the_results": {"notes": ["The remaining notes are on the crystal's structure and ground state.", "The crystal lies 7 meV per atom above another structure of this formula, a measured one (COD 1527625) in space group P2_12_12_1.", "The ground state's band edges weren't searched for again with spin–orbit coupling, so its gap with that may be too wide."]}, "run_times": {"this_property": ["Our DFT code, r²SCAN+rVV10 single point with Bader charges (36 atoms, 36 k-points): 37 s on 16 vCPUs (AMD EPYC)."]}}